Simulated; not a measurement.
{"formula": "Cs3B6H12Se4Br", "space_group": "P6_3mc", "property": "point defect", "of": {"defect": "B on Se's site", "site_is_one_of": [["Se", "2b", "1/3", "2/3", 0.2765], ["Se", "6c", 0.2258, 0.7742, 0.5969]]}, "method": {"name": "DD-RSH-CAM supercell at one k-point, with the atoms held where r²SCAN left them after a search in PBEsol, and corrected for its size", "program": "VASP 6.6.1, with our DFT code for the band gap and the permittivities, and pydefect 0.10.1 for the correction"}, "notes": ["Charges from +1 to −3 were calculated, in a supercell of 104 atoms whose images lie 10.7 Å apart. There, at one mean-value k-point, away from Γ, VASP relaxed 19 defect structures with PBEsol, and then, with r²SCAN, the best at each charge that the defect held. A relaxation stops, often at its first step in the second functional, once it is predicted to gain under 4 meV more in the first or 8 meV in the second, and that gain is counted. One that runs out of steps may have up to 50 meV left. The size correction (after Kumagai and Oba) uses a static permittivity of 5.4 to 5.9 by axis.", "Only the nearest neighbours are listed, so longer bonds may be left out.", "The remaining notes are on the crystal's structure and ground state.", "The gap in r²SCAN is typically 20 to 30% too narrow, by our tests."], "caution": "Some of these results are doubtful; see the notes after them.", "structure": {"cell": {"a": 10.721, "c": 8.887}, "sites": [["Cs", "6c", 0.1558, 0.8442, 0], ["B", "6c", 0.2308, 0.7692, 0.3657], ["B", "6c", 0.4363, 0.5637, 0.6689], ["H", "6c", 0.4338, 0.5662, 0.8046], ["H", "6c", 0.4963, 0.5037, 0.6174], ["H", "12d", 0.1076, 0.4044, 0.3236], ["Se", "2b", "1/3", "2/3", 0.2765], ["Se", "6c", 0.2258, 0.7742, 0.5969], ["Br", "2a", 0, 0, 0.254]], "relaxed_in": "r²SCAN", "starting_structure": "a calculated one from the Materials Project"}, "values": {"host_band_gap_eV": 7.14, "stable_charges": [1, 0, -1, -2, -3], "transition_levels": [{"charges": "+1/0", "above_valence_band_eV": 3.6, "below_conduction_band_eV": 3.53}, {"charges": "0/-1", "above_valence_band_eV": 4.06, "below_conduction_band_eV": 3.08}, {"charges": "-1/-2", "above_valence_band_eV": 6.8, "below_conduction_band_eV": 0.34}, {"charges": "-2/-3", "above_valence_band_eV": 7.09, "below_conduction_band_eV": 0.04}]}, "ground_state": {"method": "r²SCAN", "program": "our DFT code", "energy_above_hull_meV_per_atom": 0, "magnetic_order": "none"}, "notes_on_the_results": {"notes": ["VASP then ran DD-RSH-CAM on six of the defect's structures and on the perfect cell, with the atoms held. Those are the states that were stable in r²SCAN or might become so, and the hybrid hasn't tested any other charge. The valence-band top is the perfect cell's highest level, moved by r²SCAN's step from its k-point to the true top, and the gap of 7.1 eV is DD-RSH-CAM's by our DFT code. DD-RSH-CAM's share of exact exchange falls from 100% at short range to 32% at long range, which is the inverse of the crystal's electronic permittivity, and is half way between at 0.4 Å.", "As the Fermi level rises through the gap, the defect's charge goes from +1 to 0, then −1, then −2, then −3. (+1/0) lies 3.60 eV above the valence-band top and 3.53 eV below the conduction-band bottom. (0/−1) lies 4.06 eV above the valence-band top and 3.08 eV below the conduction-band bottom. (−1/−2) lies 6.80 eV above the valence-band top and 0.34 eV below the conduction-band bottom. (−2/−3) lies 7.09 eV above the valence-band top and 0.04 eV below the conduction-band bottom.", "Counting from the valence-band top, the study from r²SCAN's energies, in HSE06's gap of 5.6 eV, has (+1/0) unsettled at 1.97 eV; (0/−1) at 3.37 eV. That puts (0/−1) 2.25 eV below HSE06's conduction-band bottom. That study's energy at a charge of 0 isn't plain r²SCAN's, whose self-interaction tends to spread a carrier. The trapped hole's energy is taken from its orbital, as calculated in the same structure without that carrier.", "At a charge of −3, it has 3 B at 1.59 to 1.71 Å, where Se had 3 B at 2.06 Å, and one B atom has moved 0.9 Å off its site. At a charge of −2, with one unpaired electron and 49% of the atoms' spin on one B, it has 3 B at 1.71 Å, where Se had 3 B at 2.06 Å, and lies 0.3 Å off the site. At a charge of −1, it has 2 H at 1.23 to 1.44 Å and 3 B at 1.71 to 1.89 Å, where Se had 3 B at 2.06 Å, and one H atom has moved 3.1 Å off its site. At a charge of 0, with one unpaired electron and 69% of the atoms' spin on two B, it has 2 H at 1.22 to 1.37 Å and 3 B at 1.72 to 1.79 Å, where Se had 3 B at 2.06 Å, and one H atom has moved 3.2 Å off its site. At a charge of +1, it has 3 H at 1.19 to 1.34 Å and 3 B at 1.71 to 1.74 Å, where Se had 3 B at 2.06 Å, and lies 0.7 Å off the site, and one H atom has moved 3.6 Å off its site.", "With self-interaction taken out, the study in r²SCAN traps a hole 3.37 eV from the valence-band top, at a charge of 0. Methods can differ by half an eV or more on such a carrier, even on one structure.", "It didn't settle on every site, so a lower one may have been missed. That near the conduction-band bottom, and at so high a charge, (−2/−3) may not lie in the gap at all, given the error of the correction for the cell's size.", "In the study in r²SCAN, the last electron at a charge of −2 and −3 is bound hardly more deeply, if at all, than one that traps itself in the perfect crystal, which gains 0.77 eV with its self-interaction avoided. So it may belong or pass to the host, and those charges may not be stable."], "on_the_method": {"known_error": "This sort of defect wasn't checked systematically, but donors' levels deeper than 0.1 eV were 0.4 eV from measured ones on average, and anion vacancies' 0.2 eV."}}, "run_times": {"this_property": ["Our DFT code, r²SCAN DFPT permittivity and Born charges with their ground state (52 atoms, 3×3×3 k-mesh, further k-points of its own for the field's response): 55 s on 16 vCPUs (AMD EPYC).", "Our DFT code, RPA@r²SCAN dielectric matrix at one q-point with its ground state (52 atoms, 1 k-point, 3,691 empty bands, 100 eV screening cutoff): 6.8 min on 16 vCPUs (Intel Xeon).", "Our DFT code, DD-RSH-CAM single point (52 atoms, 12 k-points): 2.2 min on 32 vCPUs (Intel Xeon).", "Our DFT code, DD-RSH-CAM's screened stand-in single point with band energies (52 atoms, 12 k-points, bands at 2 k-points): 5.4 min on 32 vCPUs (Intel Xeon).", "Our DFT code, r²SCAN single point (52 atoms, 3×3×3 k-mesh): 54 s on 4 vCPUs (Intel Xeon).", "Our DFT code, HSE06 single point with band energies (52 atoms, 12 k-points, bands at 2 k-points): 2.2 min on 32 vCPUs (AMD EPYC).", "Our DFT code, r²SCAN single point with band energies (52 atoms, 36 k-points, bands at 4 k-points): 12 s on 16 vCPUs (AMD EPYC).", "Our DFT code, r²SCAN DFPT Γ-point phonons, permittivity and Born charges with their ground state (52 atoms, 3×3×3 k-mesh, further k-points of its own for the field's response): 4.3 min on 16 vCPUs (Intel Xeon).", "pydefect, finite-size charge corrections, 30 runs: 2 to 4 s each on 4 vCPUs, summing to 65 s.", "Its runs, timed or not, include those on the perfect crystal, and the semilocal search for the defect's structures."]}}